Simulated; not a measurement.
{"formula": "C13H8F2O", "space_group": "C2/c", "property": "band gap", "method": {"name": "HSE06, without phonons or spin–orbit coupling, but for the values that name the coupling", "program": "dft", "known_error": "In our tests on crystals of molecules or rare-gas atoms, HSE06's gap was 2 to 4.6 eV narrower than our G₀W₀'s and 3.8 narrower than one measured band gap, though 0.3 above one edge of absorption."}, "notes": ["Coordinates of k are in the reciprocal axes of the conventional cell."], "structure": {"cell": {"a": 23.092, "b": 6.032, "c": 6.95, "beta": 100.27}, "sites": [["C", "4e", 0, 0.0324, 0.25], ["C", "8f", 0.0569, 0.1523, 0.2668], ["C", "8f", 0.0618, 0.3655, 0.1926], ["C", "8f", 0.1083, 0.0372, 0.3473], ["C", "8f", 0.1165, 0.4617, 0.1959], ["C", "8f", 0.1633, 0.1313, 0.354], ["C", "8f", 0.166, 0.342, 0.2763], ["H", "8f", 0.0231, 0.4583, 0.1294], ["H", "8f", 0.1041, 0.128, 0.9044], ["H", "8f", 0.1208, 0.374, 0.6373], ["H", "8f", 0.2033, 0.0455, 0.4174], ["O", "4e", 0, 0.8286, 0.25], ["F", "8f", 0.2193, 0.4354, 0.2804]], "relaxed_in": "r²SCAN+rVV10", "starting_structure": "a measured one from the Crystallography Open Database"}, "values": {"band_gap_eV": 4.05, "gap_type": "direct", "valence_top_at": "Γ", "conduction_bottom_at": "Γ", "least_direct_gap_eV": 4.05, "band_gap_with_spin_orbit_eV": 4.05}, "ground_state": {"method": "r²SCAN+rVV10", "program": "dft", "energy_above_hull_meV_per_atom": 250, "band_gap_eV": 3.13, "magnetic_order": "none"}, "notes_on_the_results": {"notes": ["The conduction bands are as low at the zone-boundary point k = (1, 0, 0), to within 0.01 eV.", "Spin–orbit coupling doesn't change the gap in r²SCAN on this structure, and so is taken not to change HSE06's.", "The remaining notes are on the crystal's structure and ground state.", "Its volume ends 9% smaller and its cell's c ends 6% shorter than in the measured structure from which it began. The calculation leaves out thermal and zero-point expansion."]}, "run_times": {"this_property": ["HSE06 single point with band energies (48 atoms, 15 k-points, bands at 5 k-points): 21 s on 16 vCPUs (AMD EPYC).", "r²SCAN single point, 2 runs (48 atoms): 6 s (25 k-points) and 9 s (100 k-points) on 16 vCPUs (AMD EPYC).", "r²SCAN single point with band energies, 2 runs (48 atoms, 25 k-points): 10 s (bands at 55 k-points) and 10 s (bands at 12 k-points) on 16 vCPUs (AMD EPYC).", "r²SCAN+SOC single point with band energies (48 atoms, 25 k-points, with a search for the band edges over many further k-points): 22 s on 16 vCPUs (AMD EPYC).", "Together these used 21 vCPU-minutes.", "Of these, the runs added for a study of the band edges with spin–orbit coupling (methods run: r²SCAN, r²SCAN+SOC) used 15 vCPU-minutes.", "A calculation may also rest on runs that weren't added for it."]}}